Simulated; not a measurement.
{"formula": "Ba3In2Sb4", "space_group": "Pnnm", "property": "refractive index and optical absorption", "method": {"name": "r²SCAN+rVV10 by independent particles, moved to HSE06's gap, without excitons, local fields, phonons or spin–orbit coupling", "program": "dft", "known_error": "In our test on PbTe, whose gap spin–orbit coupling nearly closes, this method falsely made it a solar cell of 28% efficiency."}, "notes": ["If p, d or f levels of Sb form a band edge, spin–orbit coupling mixes them, which can brighten a weak or forbidden transition, though not one that parity forbids, and can shrink the spread between polarisations.", "The remaining notes are on the crystal's structure and ground state.", "The ground state's two gaps alone don't show whether spin–orbit coupling has inverted the bands.", "With spin–orbit coupling a gap in r²SCAN+rVV10 is usually too narrow, unless the bands are inverted, so it needn't be nearer the real one than the gap without."], "caution": "Some of these results are doubtful; see the notes after them.", "structure": {"cell": {"a": 7.653, "b": 18.324, "c": 4.843}, "sites": [["Ba", "2a", 0, 0, 0], ["Ba", "4g", 0.3007, 0.1989, 0], ["In", "4g", 0.1402, 0.4138, 0], ["Sb", "4g", 0.2292, 0.5666, 0], ["Sb", "4g", 0.2367, 0.8352, 0]], "relaxed_in": "r²SCAN+rVV10", "starting_structure": "a calculated one from the Alexandria database"}, "values": {"refractive_index_at_long_wavelengths": 3.48, "electronic_permittivity": 12.1, "refractive_index_at_589_nm": 4.07, "refractive_index_at_589_nm_by_polarisation": {"along a": 3.84, "along b": 4.25, "along c": 4.11}, "birefringence_at_long_wavelengths": 0.285, "birefringence_at_589_nm": 0.41, "abbe_number": null, "onset_of_direct_absorption_at_1_per_μm_eV": 0.62, "onset_above_band_gap_eV": 0.15, "onset_of_direct_absorption_at_10_per_μm_eV": 1.76, "direct_absorption_at_589_nm_per_μm": 15, "efficiency_of_an_ideal_solar_cell_0.5_μm_thick_by_direct_absorption_percent": 12.4}, "ground_state": {"method": "r²SCAN+rVV10", "program": "dft", "energy_above_hull_meV_per_atom": 11, "magnetic_order": "none"}, "notes_on_the_results": {"notes": ["Spin–orbit coupling takes much of HSE06's gap, so this spectrum, which lacks it, may be far from the real one.", "Every transition is moved up by 0.23 eV, which makes the least direct gap 0.47 eV, as in HSE06. That is also its band gap.", "The transition across r²SCAN+rVV10's least direct gap, at Γ, is weak: its Kane energy 2|p|²/m is 0.96 eV, as a mean over polarisations (0.00 along a, 0.00 along b and 2.9 along c). The first transition at that point whose mean Kane energy is 1 eV or more lies 0.10 eV higher.", "Some polarisation reaches 1 per μm at 0.52 eV, and at 0.72 eV all of them do, a spread of 0.21 eV. By axis, it is first reached at 0.60 eV along a, 0.72 eV along b and 0.52 eV along c.", "Up to 7 eV, the mean ε₂, smoothed by 0.1 eV, has a peak of 16 at 2.8 eV.", "Light of 589 nm lies above the direct gap, so the index there is the real part of a complex one, which we haven't tested and which can change fast with the wavelength. The mean index rises by 0.3631 from 656 to 486 nm, for an Abbe number of 8.5, which doesn't count, since the crystal absorbs at or near those wavelengths.", "Sunlight (AM1.5G) offers 66.8 mA/cm² above the band gap of 0.47 eV, of which a film 500 nm thick on a mirror, with no reflection at its front, absorbs 62.0. With only the radiative loss of a perfect absorber with that gap, a film's efficiency would be 12.4%.", "Spin–orbit coupling, which is left out, narrows the least direct gap by 0.20 eV, and may move the onsets by as much. A solar cell's efficiency could be far from this one.", "Spin–orbit coupling may invert these bands, which would make this spectrum's edge false.", "The onsets share the error of HSE06's gap. In our tests on 27 semiconductors to which it gave under 1 eV, HSE06 missed the measured gap by 0.2 eV on average.", "The remaining notes are on the crystal's structure and ground state.", "In r²SCAN+rVV10, a gap as narrow as this crystal's is often half the real one, or less."]}, "run_times": {"this_property": ["HSE06 single point with band energies, 2 runs (18 atoms, 18 k-points): 44 s (bands at 3 k-points) and 48 s (bands at 4 k-points) on 32 vCPUs (AMD EPYC).", "r²SCAN+rVV10 single point with independent-particle optics, 2 runs (18 atoms, 48 k-points): 33 s (1 k-point for the optics, 55 empty bands) and 13 min (144 empty bands, k·p interpolation between the k-points) on 16 vCPUs (AMD EPYC).", "Together these used 4.3 vCPU-hours."]}}